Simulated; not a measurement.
{"series": "ZrO2 with 2n Y on cation sites and n anion vacancies, in a cell of 32 formula units, stress-free", "what_changes": "the number n", "about": "These values are gathered from the members' own records, and the series may have further members that aren't given here. A pair of members is compared in the methods that have both. The methods disagree on it if two put it in opposite orders, each by more than any stated margin, and it's otherwise too close to tell if one is within that margin. Signs are counted likewise. A percentage is null where the mean size is within the margin. Agreement between methods doesn't show that they're right.", "quantities": [{"quantity": "the monoclinic (P2₁/c) phase's energy over the polar phase's, in meV per formula unit", "methods_and_checks": ["DFT, from structures that the learned potential PET-MAD proposed. Each semilocal functional has its own relaxations, and any other method is a single point on those of r²SCAN+rVV10. The nearest checks against measurements follow, for r²SCAN+rVV10. The tetragonal phase's energy over the monoclinic's at 0 K, against the heats of that change in hot HfO2 and ZrO2: 28% too high on 2 values (mark 30%); the change is 98% off. This missed our marks. Whether the dopants with which one lab found a high remanent polarisation (Y, La, Sr, Ba, Nd, Sm and Er) favour polar over monoclinic HfO2, at 6.25%, more than those with a low one (Al, Ga, In, Mg, Co and Ni): 42 of 42 pairs go the right way. This met our marks. The order within either group wasn't tested. Which way HfO2's phases move with more Y, Sr, Ba, Mg or Ce, against experiment: 5 of 6 go the right way. This met our marks. The wrong one is Mg's."], "members": [{"member": "n = 0 (Zr32O64)", "r²SCAN+rVV10": -34.2, "r²SCAN": -50.4, "PBEsol": -52.7, "LDA": -39.5, "HSE06": -62.7, "RPA@r²SCAN": -39.3}, {"member": "n = 1 (Zr30Y2O63)", "r²SCAN+rVV10": -25.3, "r²SCAN": -42.3, "PBEsol": -43.8, "LDA": -29.2, "HSE06": -56.9}, {"member": "n = 2 (Zr28Y4O62)", "note": "Its own record lists a doubt. Of two searches for the stress-free polar phase, before any neutral vacancy was added, the less distorted cell was kept, which lay 15% of the way to another phase or variant. The other, at 28%, was 20 meV per formula unit lower in r²SCAN+rVV10.", "r²SCAN": -42.5, "PBEsol": -43.0, "LDA": -31.2, "HSE06": -54.2}, {"member": "n = 3 (Zr26Y6O61)", "note": "The polar phase isn't kept in LDA. Its own record lists a doubt. The cell that is listed as the polar phase is strongly distorted, and lies 37% of the way to the tetragonal phase. Of two searches for the stress-free polar phase, before any neutral vacancy was added, the less distorted cell was kept, which lay 37% of the way to another phase or variant. The other, at 41%, was 8 meV per formula unit lower in r²SCAN+rVV10.", "r²SCAN": -23.8, "PBEsol": -21.8, "HSE06": -36.4}]}, {"quantity": "the tetragonal (P4₂/nmc) phase's energy over the polar phase's, in meV per formula unit", "methods_and_checks": ["DFT, from structures that the learned potential PET-MAD proposed. Each semilocal functional has its own relaxations, and any other method is a single point on those of r²SCAN+rVV10. The nearest checks against measurements follow, for r²SCAN+rVV10. The tetragonal phase's energy over the monoclinic's at 0 K, against the heats of that change in hot HfO2 and ZrO2: 28% too high on 2 values (mark 30%); the change is 98% off. This missed our marks. Whether the dopants with which one lab found a high remanent polarisation (Y, La, Sr, Ba, Nd, Sm and Er) favour polar over monoclinic HfO2, at 6.25%, more than those with a low one (Al, Ga, In, Mg, Co and Ni): 42 of 42 pairs go the right way. This met our marks. The order within either group wasn't tested. Which way HfO2's phases move with more Y, Sr, Ba, Mg or Ce, against experiment: 5 of 6 go the right way. This met our marks. The wrong one is Mg's."], "members": [{"member": "n = 0 (Zr32O64)", "r²SCAN+rVV10": 26.8, "r²SCAN": 30.4, "PBEsol": 26.0, "LDA": 10.1, "HSE06": 31.7, "RPA@r²SCAN": 24.3}, {"member": "n = 1 (Zr30Y2O63)", "r²SCAN+rVV10": -2.8, "r²SCAN": 3.9, "PBEsol": -2.4, "LDA": -22.9, "HSE06": 4.4}, {"member": "n = 2 (Zr28Y4O62)", "note": "Its own record lists a doubt. Of two searches for the stress-free polar phase, before any neutral vacancy was added, the less distorted cell was kept, which lay 15% of the way to another phase or variant. The other, at 28%, was 20 meV per formula unit lower in r²SCAN+rVV10.", "r²SCAN": -43.6, "PBEsol": -49.0, "LDA": -73.5, "HSE06": -42.5}, {"member": "n = 3 (Zr26Y6O61)", "note": "The polar phase isn't kept in LDA. In r²SCAN+rVV10 the tetragonal cell is nearer to the cubic phase than to the tetragonal one. Its own record lists a doubt. The cell that is listed as the polar phase is strongly distorted, and lies 37% of the way to the tetragonal phase. Of two searches for the stress-free polar phase, before any neutral vacancy was added, the less distorted cell was kept, which lay 37% of the way to another phase or variant. The other, at 41%, was 8 meV per formula unit lower in r²SCAN+rVV10. Of the Hf and Zr that could have eight bonds in the tetragonal cell, fewer keep them in r²SCAN (49%) than in r²SCAN+rVV10 (74%). So that cell has distorted there, and part of the difference between the functionals is one of structure.", "PBEsol": -69.2, "HSE06": -65.3}]}, {"quantity": "the polar phase's gap, in eV", "methods_and_checks": ["DFT, from structures that the learned potential PET-MAD proposed. Each semilocal functional has its own relaxations, and any other method is a single point on those of r²SCAN+rVV10. The gap counts a defect's level. The nearest checks against measurements follow. The HSE06 gap, against a film of Hf0.5Zr0.5O2: 6% too high on 1 value (mark 10%). This met our marks."], "members": [{"member": "n = 0 (Zr32O64)", "r²SCAN+rVV10": 4.4, "r²SCAN": 4.4, "PBEsol": 3.87, "LDA": 3.9, "HSE06": 5.52, "G₀W₀@r²SCAN": 5.76}, {"member": "n = 1 (Zr30Y2O63)", "r²SCAN+rVV10": 3.73, "r²SCAN": 3.81, "PBEsol": 3.34, "LDA": 3.31, "HSE06": 4.83}, {"member": "n = 2 (Zr28Y4O62)", "note": "Its own record lists a doubt. Of two searches for the stress-free polar phase, before any neutral vacancy was added, the less distorted cell was kept, which lay 15% of the way to another phase or variant. The other, at 28%, was 20 meV per formula unit lower in r²SCAN+rVV10.", "r²SCAN+rVV10": 3.87, "r²SCAN": 3.93, "PBEsol": 3.46, "LDA": 3.44, "HSE06": 4.96}, {"member": "n = 3 (Zr26Y6O61)", "note": "The polar phase isn't kept in LDA. Its own record lists a doubt. The cell that is listed as the polar phase is strongly distorted, and lies 37% of the way to the tetragonal phase. Of two searches for the stress-free polar phase, before any neutral vacancy was added, the less distorted cell was kept, which lay 37% of the way to another phase or variant. The other, at 41%, was 8 meV per formula unit lower in r²SCAN+rVV10.", "r²SCAN+rVV10": 3.92, "r²SCAN": 3.96, "PBEsol": 3.5, "HSE06": 5.03}], "agreement": {"margin": 0.03, "all methods": {"on_each_member's_sign": {"agree": 4, "disagree": 0}, "on_each_pair's_order": {"agree": 5, "disagree": 0, "too_close_to_tell": 1}}, "r²SCAN against r²SCAN+rVV10": {"on_each_member's_sign": {"agree": 4, "disagree": 0}, "on_each_pair's_order": {"agree": 5, "disagree": 0, "too_close_to_tell": 1}, "mean_difference": 0.045, "mean_absolute_difference_as_percent_of_the_mean_size": 1.1, "mean_absolute_difference_in_changes_between_members_as_percent_of_their_mean_size": 12.6}, "PBEsol against r²SCAN+rVV10": {"on_each_member's_sign": {"agree": 4, "disagree": 0}, "on_each_pair's_order": {"agree": 6, "disagree": 0}, "mean_difference": -0.438, "mean_absolute_difference_as_percent_of_the_mean_size": 11.0, "mean_absolute_difference_in_changes_between_members_as_percent_of_their_mean_size": 20.9}, "HSE06 against r²SCAN+rVV10": {"on_each_member's_sign": {"agree": 4, "disagree": 0}, "on_each_pair's_order": {"agree": 6, "disagree": 0}, "mean_difference": 1.1, "mean_absolute_difference_as_percent_of_the_mean_size": 27.8, "mean_absolute_difference_in_changes_between_members_as_percent_of_their_mean_size": 4.9}, "LDA against r²SCAN+rVV10": {"on_each_member's_sign": {"agree": 3, "disagree": 0}, "on_each_pair's_order": {"agree": 3, "disagree": 0}, "mean_difference": -0.45, "mean_absolute_difference_as_percent_of_the_mean_size": 11.3, "mean_absolute_difference_in_changes_between_members_as_percent_of_their_mean_size": 11.9}}}, {"quantity": "the barrier to uniform reversal by the tetragonal structure, in meV per formula unit", "methods_and_checks": ["DFT, from structures that the learned potential PET-MAD proposed. Each semilocal functional has its own relaxations, and any other method is a single point on those of r²SCAN+rVV10. A barrier is its top over the starting state, so it leaves out the larger climb from any lower structure on the way. Barriers have no measured values. The nearest checks against measurements follow, for r²SCAN+rVV10. The steepest slope of a uniform reversal's energy against its polarisation, on the route where it's least, against the coercive fields along c of (111) HfO2 films with Ce, Y or Zr: 7.7 times as large on 5 values (mark 50%). This missed our marks. Films switch by nuclei and moving walls."], "members": [{"member": "n = 0 (Zr32O64)", "r²SCAN+rVV10": 42.2, "r²SCAN": 40.8, "PBEsol": 41.5, "LDA": 39.0, "HSE06": 41.1, "RPA@r²SCAN": 45.6}, {"member": "n = 1 (Zr30Y2O63)", "r²SCAN+rVV10": 30.8, "r²SCAN": 30.8, "PBEsol": 30.2, "LDA": 26.2, "HSE06": 30.5}, {"member": "n = 2 (Zr28Y4O62)", "note": "No value, as the reversed state relaxed to a structure nearer to the tetragonal phase."}, {"member": "n = 3 (Zr26Y6O61)", "note": "No value, as the reversed state relaxed to a structure nearer to the cubic phase."}], "agreement": {"margin": 2.0, "all methods": {"on_each_member's_sign": {"agree": 2, "disagree": 0}, "on_each_pair's_order": {"agree": 1, "disagree": 0}}, "r²SCAN against r²SCAN+rVV10": {"on_each_member's_sign": {"agree": 2, "disagree": 0}, "on_each_pair's_order": {"agree": 1, "disagree": 0}, "mean_difference": -0.7, "mean_absolute_difference_as_percent_of_the_mean_size": 1.9, "mean_absolute_difference_in_changes_between_members_as_percent_of_their_mean_size": 12.3}, "PBEsol against r²SCAN+rVV10": {"on_each_member's_sign": {"agree": 2, "disagree": 0}, "on_each_pair's_order": {"agree": 1, "disagree": 0}, "mean_difference": -0.65, "mean_absolute_difference_as_percent_of_the_mean_size": 1.8, "mean_absolute_difference_in_changes_between_members_as_percent_of_their_mean_size": 0.9}, "LDA against r²SCAN+rVV10": {"on_each_member's_sign": {"agree": 2, "disagree": 0}, "on_each_pair's_order": {"agree": 1, "disagree": 0}, "mean_difference": -3.9, "mean_absolute_difference_as_percent_of_the_mean_size": 10.7, "mean_absolute_difference_in_changes_between_members_as_percent_of_their_mean_size": 12.3}, "HSE06 against r²SCAN+rVV10": {"on_each_member's_sign": {"agree": 2, "disagree": 0}, "on_each_pair's_order": {"agree": 1, "disagree": 0}, "mean_difference": -0.7, "mean_absolute_difference_as_percent_of_the_mean_size": 1.9, "mean_absolute_difference_in_changes_between_members_as_percent_of_their_mean_size": 7.0}}}, {"quantity": "the barrier to uniform reversal across the cation planes, in meV per formula unit", "methods_and_checks": ["DFT, from structures that the learned potential PET-MAD proposed. Each semilocal functional has its own relaxations, and any other method is a single point on those of r²SCAN+rVV10. A barrier is its top over the starting state, so it leaves out the larger climb from any lower structure on the way. Barriers have no measured values. The nearest checks against measurements follow, for r²SCAN+rVV10. The steepest slope of a uniform reversal's energy against its polarisation, on the route where it's least, against the coercive fields along c of (111) HfO2 films with Ce, Y or Zr: 7.7 times as large on 5 values (mark 50%). This missed our marks. Films switch by nuclei and moving walls."], "members": [{"member": "n = 0 (Zr32O64)", "r²SCAN+rVV10": 129.1, "r²SCAN": 142.4, "PBEsol": 134.8, "LDA": 130.7, "HSE06": 163.8, "RPA@r²SCAN": 144.0}, {"member": "n = 1 (Zr30Y2O63)", "r²SCAN+rVV10": 132.9, "r²SCAN": 144.4, "PBEsol": 136.3, "LDA": 134.1, "HSE06": 164.5}, {"member": "n = 2 (Zr28Y4O62)", "note": "No value, as the reversed state relaxed to a structure nearer to the tetragonal phase."}, {"member": "n = 3 (Zr26Y6O61)", "note": "No value, as the reversed state relaxed to a structure nearer to the cubic phase."}], "agreement": {"margin": 2.0, "all methods": {"on_each_member's_sign": {"agree": 2, "disagree": 0}, "on_each_pair's_order": {"agree": 0, "disagree": 0, "too_close_to_tell": 1}}, "r²SCAN against r²SCAN+rVV10": {"on_each_member's_sign": {"agree": 2, "disagree": 0}, "on_each_pair's_order": {"agree": 0, "disagree": 0, "too_close_to_tell": 1}, "mean_difference": 12.4, "mean_absolute_difference_as_percent_of_the_mean_size": 9.5, "mean_absolute_difference_in_changes_between_members_as_percent_of_their_mean_size": 47.4}, "PBEsol against r²SCAN+rVV10": {"on_each_member's_sign": {"agree": 2, "disagree": 0}, "on_each_pair's_order": {"agree": 0, "disagree": 0, "too_close_to_tell": 1}, "mean_difference": 4.55, "mean_absolute_difference_as_percent_of_the_mean_size": 3.5, "mean_absolute_difference_in_changes_between_members_as_percent_of_their_mean_size": 60.5}, "LDA against r²SCAN+rVV10": {"on_each_member's_sign": {"agree": 2, "disagree": 0}, "on_each_pair's_order": {"agree": 1, "disagree": 0}, "mean_difference": 1.4, "mean_absolute_difference_as_percent_of_the_mean_size": 1.1, "mean_absolute_difference_in_changes_between_members_as_percent_of_their_mean_size": 10.5}, "HSE06 against r²SCAN+rVV10": {"on_each_member's_sign": {"agree": 2, "disagree": 0}, "on_each_pair's_order": {"agree": 0, "disagree": 0, "too_close_to_tell": 1}, "mean_difference": 33.2, "mean_absolute_difference_as_percent_of_the_mean_size": 25.3, "mean_absolute_difference_in_changes_between_members_as_percent_of_their_mean_size": 81.6}}}, {"quantity": "the barrier on the lowest free path found, in meV per formula unit", "methods_and_checks": ["DFT, from structures that the learned potential PET-MAD proposed. Each semilocal functional has its own relaxations, and any other method is a single point on those of r²SCAN+rVV10. A barrier is its top over the starting state, so it leaves out the larger climb from any lower structure on the way. On a free path the rows of atoms needn't reverse in step, so its barrier depends on the cell's size. The main method is r²SCAN+rVV10. The other methods have only the saddle that is highest in the main one. Barriers have no measured values. The nearest checks against measurements follow, for r²SCAN+rVV10. The steepest slope of a uniform reversal's energy against its polarisation, on the route where it's least, against the coercive fields along c of (111) HfO2 films with Ce, Y or Zr: 7.7 times as large on 5 values (mark 50%). This missed our marks. Films switch by nuclei and moving walls."], "members": [{"member": "n = 0 (Zr32O64)", "note": "Its rows are in step at its top.", "r²SCAN+rVV10": 42.2, "r²SCAN": 40.8, "PBEsol": 41.6, "LDA": 38.3, "HSE06": 40.9}, {"member": "n = 1 (Zr30Y2O63)", "r²SCAN+rVV10": 27.5, "r²SCAN": 27.8, "PBEsol": 26.8, "LDA": 22.5, "HSE06": 27.3}, {"member": "n = 2 (Zr28Y4O62)", "note": "No value, for a reason that its own record gives."}, {"member": "n = 3 (Zr26Y6O61)", "note": "No value, for a reason that its own record gives."}], "agreement": {"margin": 2.0, "all methods": {"on_each_member's_sign": {"agree": 2, "disagree": 0}, "on_each_pair's_order": {"agree": 1, "disagree": 0}}, "r²SCAN against r²SCAN+rVV10": {"on_each_member's_sign": {"agree": 2, "disagree": 0}, "on_each_pair's_order": {"agree": 1, "disagree": 0}, "mean_difference": -0.55, "mean_absolute_difference_as_percent_of_the_mean_size": 2.4, "mean_absolute_difference_in_changes_between_members_as_percent_of_their_mean_size": 11.6}, "PBEsol against r²SCAN+rVV10": {"on_each_member's_sign": {"agree": 2, "disagree": 0}, "on_each_pair's_order": {"agree": 1, "disagree": 0}, "mean_difference": -0.65, "mean_absolute_difference_as_percent_of_the_mean_size": 1.9, "mean_absolute_difference_in_changes_between_members_as_percent_of_their_mean_size": 0.7}, "LDA against r²SCAN+rVV10": {"on_each_member's_sign": {"agree": 2, "disagree": 0}, "on_each_pair's_order": {"agree": 1, "disagree": 0}, "mean_difference": -4.45, "mean_absolute_difference_as_percent_of_the_mean_size": 12.8, "mean_absolute_difference_in_changes_between_members_as_percent_of_their_mean_size": 7.5}, "HSE06 against r²SCAN+rVV10": {"on_each_member's_sign": {"agree": 2, "disagree": 0}, "on_each_pair's_order": {"agree": 1, "disagree": 0}, "mean_difference": -0.75, "mean_absolute_difference_as_percent_of_the_mean_size": 2.2, "mean_absolute_difference_in_changes_between_members_as_percent_of_their_mean_size": 7.5}}}, {"quantity": "the polarisation that reverses by the tetragonal structure, in μC/cm²", "methods_and_checks": ["DFT, from structures that the learned potential PET-MAD proposed. Each semilocal functional has its own relaxations, and any other method is a single point on those of r²SCAN+rVV10. The nearest checks against measurements follow, for r²SCAN+rVV10. The polarisation by the tetragonal route, against spontaneous ones inferred from Y-doped HfO2 films: 12% off on 3 values (mark 20%). This met our marks. That polarisation, against √3 times the remanent one of (111) HfO2 films with Ce, Y or Zr: 2.1 times as large on 5 values (mark 20%); the changes are 46% off; 2 of 2 go the right way. This missed our marks. A remanent value counts only the part of a film that is polar and switches."], "members": [{"member": "n = 0 (Zr32O64)", "r²SCAN": 51.7, "PBEsol": 54.5, "LDA": 56.4}, {"member": "n = 1 (Zr30Y2O63)", "r²SCAN+rVV10": 48.0, "r²SCAN": 46.2, "PBEsol": 48.8, "LDA": 50.2}, {"member": "n = 2 (Zr28Y4O62)", "note": "No value, as the reversed state relaxed to a structure nearer to the tetragonal phase."}, {"member": "n = 3 (Zr26Y6O61)", "note": "No value, as the reversed state relaxed to a structure nearer to the cubic phase."}]}, {"quantity": "the polarisation that reverses across the cation planes, in μC/cm²", "methods_and_checks": ["DFT, from structures that the learned potential PET-MAD proposed. Each semilocal functional has its own relaxations, and any other method is a single point on those of r²SCAN+rVV10. The nearest checks against measurements follow, for r²SCAN+rVV10. The polarisation by the tetragonal route, against spontaneous ones inferred from Y-doped HfO2 films: 12% off on 3 values (mark 20%). This met our marks. That polarisation, against √3 times the remanent one of (111) HfO2 films with Ce, Y or Zr: 2.1 times as large on 5 values (mark 20%); the changes are 46% off; 2 of 2 go the right way. This missed our marks. A remanent value counts only the part of a film that is polar and switches."], "members": [{"member": "n = 0 (Zr32O64)", "r²SCAN+rVV10": 66.5, "r²SCAN": 67.8, "PBEsol": 66.2, "LDA": 66.1}, {"member": "n = 1 (Zr30Y2O63)", "r²SCAN+rVV10": 66.6, "r²SCAN": 67.9, "PBEsol": 66.5, "LDA": 66.8}, {"member": "n = 2 (Zr28Y4O62)", "note": "No value, as the reversed state relaxed to a structure nearer to the tetragonal phase."}, {"member": "n = 3 (Zr26Y6O61)", "note": "No value, as the reversed state relaxed to a structure nearer to the cubic phase."}], "agreement": {"margin": 0.3, "all methods": {"on_each_member's_sign": {"agree": 2, "disagree": 0}, "on_each_pair's_order": {"agree": 0, "disagree": 0, "too_close_to_tell": 1}}, "r²SCAN against r²SCAN+rVV10": {"on_each_member's_sign": {"agree": 2, "disagree": 0}, "on_each_pair's_order": {"agree": 0, "disagree": 0, "too_close_to_tell": 1}, "mean_difference": 1.3, "mean_absolute_difference_as_percent_of_the_mean_size": 2.0, "mean_absolute_difference_in_changes_between_members_as_percent_of_their_mean_size": null}, "PBEsol against r²SCAN+rVV10": {"on_each_member's_sign": {"agree": 2, "disagree": 0}, "on_each_pair's_order": {"agree": 0, "disagree": 0, "too_close_to_tell": 1}, "mean_difference": -0.2, "mean_absolute_difference_as_percent_of_the_mean_size": 0.3, "mean_absolute_difference_in_changes_between_members_as_percent_of_their_mean_size": null}, "LDA against r²SCAN+rVV10": {"on_each_member's_sign": {"agree": 2, "disagree": 0}, "on_each_pair's_order": {"agree": 0, "disagree": 0, "too_close_to_tell": 1}, "mean_difference": -0.1, "mean_absolute_difference_as_percent_of_the_mean_size": 0.5, "mean_absolute_difference_in_changes_between_members_as_percent_of_their_mean_size": null}}}]}